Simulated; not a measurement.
{"formula": "Ba2Pd5Sn3", "space_group": "Ibam", "property": "electric field gradients and quadrupole couplings", "method": {"name": "r²SCAN", "program": "our DFT code", "known_error": "In our tests on 74 crystals, 83 quadrupole couplings of various elements lay typically 10% from the measured ones, and within 25% four times in five, though small ones can be far off."}, "notes": ["The gradients are for atoms at rest. Vzz is the tensor's principal value of largest size. A coupling is the size of eQVzz/h, for the isotope's tabulated quadrupole moment Q (Stone, IAEA, INDC(NDS)-0833, 2021). A site's number counts its element's sites in the structure's order.", "Spin–orbit coupling is left out, which can move the gradients at and beside Sn. In our tests it moved some heavy elements' by next to nothing, and Bi's in Bi₂Se₃ by over half."], "caution": "Some of these results are doubtful; see the notes after them.", "values": {"sites": {"Ba": {"Vzz_1e21_V_per_m2": -1.96, "asymmetry": 0.31, "Vzz_axis": "along a", "isotope": "137Ba", "quadrupole_coupling_size_MHz": 11.2, "highest_NQR_line_MHz": 5.69}, "Pd1": {"Vzz_1e21_V_per_m2": 8.57, "asymmetry": 0.43, "isotope": "105Pd", "quadrupole_coupling_size_MHz": 137, "highest_NQR_line_MHz": 39.7}, "Pd2": {"Vzz_1e21_V_per_m2": 4.44, "asymmetry": 0.8, "isotope": "105Pd", "quadrupole_coupling_size_MHz": 70.8, "highest_NQR_line_MHz": 19.4}, "Pd3": {"Vzz_1e21_V_per_m2": -6.6, "asymmetry": 0.63, "isotope": "105Pd", "quadrupole_coupling_size_MHz": 105, "highest_NQR_line_MHz": 29.6}, "Sn1": {"Vzz_1e21_V_per_m2": 13.3, "asymmetry": 0.25}, "Sn2": {"Vzz_1e21_V_per_m2": -5.66, "asymmetry": 0.91}}}, "structure": {"cell": {"a": 11.134, "b": 12.862, "c": 6.568}, "sites": [["Ba", "8j", 0.2345, 0.1305, 0], ["Pd", "4a", 0, 0, 0.25], ["Pd", "8g", 0, 0.2815, 0.25], ["Pd", "8j", 0.1615, 0.3945, 0], ["Sn", "4b", 0.5, 0, 0.25], ["Sn", "8j", 0.0978, 0.8603, 0]], "relaxed_in": "r²SCAN", "starting_structure": "a calculated one from the Alexandria database"}, "ground_state": {"method": "r²SCAN", "program": "our DFT code", "energy_above_hull_meV_per_atom": 39, "magnetic_order": "none"}, "notes_on_the_results": {"notes": ["The gradient at Pd1, Pd2 and Pd3 is what is left of large parts that cancel. In our repeats of gradients over 0.3 × 10²¹ V/m² that passed our other checks, our DFT code's and VASP's sizes differed by over a quarter at 3 of 36 sites of Pd and 12 of 55 of Pt.", "At Pd1, Pd2, Pd3, Sn1 and Sn2, a coarser mesh of k-points may change the gradient by up to a quarter, or by 0.04 × 10²¹ V/m² where it is small.", "Where the asymmetry is near 1, Vzz's sign and axis say little."]}, "run_times": {"this_property": ["Our DFT code, r²SCAN single point with electric field gradients, 2 runs (20 atoms): 34 s (256 k-points) and 42 s (500 k-points) on 16 vCPUs (Intel Xeon)."]}}